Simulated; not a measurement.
{"fragment": "CH3C(O)N", "formula": "C2H3NO", "face": "Cu(111)", "about": "Part of a network of reactions for the thermal atomic layer deposition of Cu on itself. The slab was cut from the crystal at rev-vdW-DF2's lattice (a = 3.608 Å), and is 6.2 Å thick, with its lowest 50% of atoms held. In rev-vdW-DF2's tests of this slab with Cl, CO and an adatom, a finer k-mesh than the energies' moved an energy of adsorption by up to 0.02 eV (1.4%), a wider cell (where the site was the same) by 0.03 eV (2.2%), and more held layers by 0.04 eV (3.0%), where the percentages are of those energies' mean size.", "method": "Plane-wave PAW DFT. rev-vdW-DF2 made the structures and vibrations, from starts that learned potentials proposed, and r²SCAN+rVV10, optB88-vdW and RPBE are single points on those structures. optB88-vdW is close kin to rev-vdW-DF2, so their agreement shows little, and RPBE has no dispersion, so it binds large fragments too weakly. A star marks what is adsorbed. Each fragment is alone in its cell on a clean face, where a film that grows is crowded and rough. Energies are electronic, with no zero-point energy unless they say so. The slab is Cu64, with its lowest 32 atoms held, in a cell of 0.90 nm² by 25 Å, with a dipole correction. Its k-mesh is 2×2 shifted for structures and 4×4 shifted for energies, which are extrapolated from a Gaussian smearing of 0.2 eV. Each energy had a search for lower electronic states. rev-vdW-DF2's also tested for a magnet, and the other methods have spin only where it found one. Free molecules and solids were relaxed in rev-vdW-DF2 too, in cells and meshes of their own, and each method has one cutoff for them and the slab. Atoms count as bonded within 1.22 times the sum of their covalent radii plus 0.1 Å, and hollows of different stacking aren't told apart. Wavenumbers are with the slab held still, so by the reduced mass the stretch of a bond to one of its atoms is too low, by up to about half where that atom is much the lighter.", "search": "The learned potential PET-MAD relaxed 112 starts, which were made by docking it at random sites. It then tried 64 changes to the lowest. Another learned potential relaxed 144 more starts. DFT relaxed 5 of the proposed structures.", "known_errors": ["Against 9 binding energies of H, O and small molecules on Ru, Rh and Ir, derived from measurements, the mean absolute error was 0.33 eV (29% of the mean size) in rev-vdW-DF2, 0.49 (43%) in r²SCAN+rVV10, 0.33 (29%) in optB88-vdW and 0.29 (25%) in RPBE. In rev-vdW-DF2, all of them were too strong. RPBE's error is mostly that of NH₃ and two alkanes, which it binds too weakly or not at all. In rev-vdW-DF2, 7 differences between them of over 0.2 eV (0.61 on average) were 25% off, and 100% had the right sign. So rev-vdW-DF2 missed our pass mark (0.2 eV and 25%, with differences under 50% off and 85% right in sign). Trends between faces are barely tested. No measured case had a halogen, a precursor or a large ligand, or was on Mo or a compound.", "A random 75 early fragments were searched again, about three times as hard and from another seed. In rev-vdW-DF2 that found a state over 0.1 eV lower (3% of a mean formation energy) in 6 of them, by at most 0.8 eV. The larger ones among them had had about 50 to 65 starts on PET-MAD, where later ones have 112."], "formation_energy_eV": {"reaction": "2 CH4(g) + NH3(g) + H2O(g) → CH3C(O)N* + 5 H2(g)", "rev-vdW-DF2": 2.72, "r²SCAN+rVV10": 2.79, "optB88-vdW": 2.59, "RPBE": 3.93, "range": "1.34 eV, 45% of their mean size (0.20 eV without RPBE)", "signs": "agree"}, "in_rev-vdW-DF2": {"bonded": "N to 3 Cu; O to 1 Cu", "bonds_to_the_slab_Å": {"N6–Cu(s)": [1.95, 1.95, 1.96], "O7–Cu(s)": [2.08]}, "own_bonds_Å": {"C1–H2": 1.1, "C1–H3": 1.09, "C1–H4": 1.1, "C1–C5": 1.51, "C5–N6": 1.35, "C5–O7": 1.28}, "bader_charge_e": -0.93, "bader_charges_e": {"C1": 0.03, "H2": 0.03, "H3": 0.04, "H4": 0.03, "C5": 1.26, "N6": -1.2, "O7": -1.12}, "work_function_eV": {"clean": 5.02, "with_it": 4.67}, "d_band_centre_of_the_bonded_atoms_when_clean_eV": -2.44, "largest_move_of_a_slab_atom_Å": 0.22, "wavenumbers_cm-1": "44 63 119 130 230 252 318 501 566 642 920 990 1009 1292 1338 1365 1423 1432 2956 3015 3064", "poses_and_their_eV_above_it_on_the_structures_mesh": [["N to 3 Cu; O to 1 Cu", 0.0], ["N to 3 Cu; O to 1 Cu", 0.07]], "structure_Å": "C1 0.00 0.00 3.65; H2 0.90 -0.61 3.82; H3 -0.07 0.78 4.41; H4 -0.86 -0.68 3.71; C5 0.06 0.60 2.27; N6 0.11 -0.22 1.20; O7 0.08 1.88 2.16; Cu(s) 1.46 0.38 -0.07; Cu(s) 0.09 -1.90 0.21; Cu(s) -1.28 0.36 -0.06; Cu(s) 0.10 2.57 0.20"}, "run_times": ["a search for a fragment's poses with the learned potential PET-MAD (71 atoms): 406 s on 16 vCPUs (AMD EPYC).", "relaxations with a learned potential, and not DFT (71 atoms): 23 s on one shared H100.", "rev-vdW-DF2 relaxation of a slab, 6 runs (64 to 71 atoms): 33 to 345 s each on 16 vCPUs (AMD EPYC, Intel Xeon).", "rev-vdW-DF2 single point on a slab, with a search for lower electronic states, 3 runs (64 to 71 atoms): 22 to 558 s each on 16 vCPUs (AMD EPYC, Intel Xeon).", "r²SCAN+rVV10 single point on a slab, with a search for lower electronic states, 2 runs (64 to 71 atoms): 210 to 506 s each on 16 vCPUs (AMD EPYC, Intel Xeon).", "optB88-vdW single point on a slab, with a search for lower electronic states, 2 runs (64 to 71 atoms): 73 to 90 s each on 16 vCPUs (Intel Xeon).", "RPBE single point on a slab, with a search for lower electronic states, 2 runs (64 to 71 atoms): 50 to 78 s each on 16 vCPUs (AMD EPYC).", "rev-vdW-DF2 force constants of an adsorbate by finite differences in the DFT code, 2 runs (71 atoms): 378 to 561 s each on 16 vCPUs (AMD EPYC, Intel Xeon)."]}